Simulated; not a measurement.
{"formula": "FeSc2S4", "space_group": "Fd-3m", "property": "surface energy and band edges", "of": {"face": "(1 1 0)", "termination": "half a plane of ScS2, with FeScS2 at 1.85 Å beneath it as cut"}, "method": {"name": "r²SCAN on a slab, with HSE06 for the band edges that are marked so", "program": "dft", "known_error": "Magnets with a gap are untested, and on ten faces of other crystals ionisation energies were on average 0.8 eV too low in r²SCAN and 0.4 eV off in HSE06, and up to 1.7 and 1.1 too low."}, "notes": ["Those differ slightly, which adds to the error of any difference between the runs, and can by itself fail a check.", "The slab was started in the crystal's magnetic order, and no other was tried at the face.", "The band edges given are the crystal's own.", "The surface stress is rough: in our test on one face of a metal, it went from 0.8 to 1.9 N/m with the mesh and the thickness.", "The moments are sizes, for each element's outermost atoms, however deep those lie. Each is within a sphere whose radius is about 0.4 of its atom's shortest bond, so a change in that bond at the face changes the value by that alone.", "The cut leaves half of one plane on each side, and a face that ends in a whole plane can have very different values.", "The cut breaks 10.2 Sc–S (2.58 Å) and 2.6 Fe–S (2.35 Å) bonds per nm², for the two new faces together.", "The slab's atoms weren't shaken in DFT, so any distortion that orders the orbitals at the face may have been missed. In our tests with a U on six faces whose ions have a choice of orbitals, shaking lowered two surface energies, by 12 and 23%.", "The slab is bare and stoichiometric. A learned potential (PET-OMat) chose its cut and starting positions, from which r²SCAN relaxed it, with its middle held. A reconstruction may have been missed.", "The remaining notes are on the crystal's structure and ground state.", "r²SCAN can choose the wrong magnetic order, or give one to a crystal that really has none."], "caution": "Some of these results are doubtful; see the notes after them.", "structure": {"origin_choice": 2, "cell": {"a": 10.501}, "sites": [["Fe", "8a", 0.125, 0.125, 0.125], ["Sc", "16d", 0.5, 0.5, 0.5], ["S", "32e", 0.2544, 0.2544, 0.2544]], "relaxed_in": "r²SCAN", "starting_structure": "a measured one from the Crystallography Open Database", "slab": {"atoms": 84, "thickness_A": 22.2, "surface_cell": {"a": 7.41, "b": 10.56, "gamma": 90.0}}}, "values": {"surface_energy_J_per_m2": 0.84, "ionisation_energy_eV": 5.11, "electron_affinity_eV": 4.88, "ionisation_energy_hse06_eV": 6.07, "electron_affinity_hse06_eV": 4.23, "work_function_eV": 4.9, "gap_at_face_eV": 0.0, "tensile_surface_stress_averaged_over_directions_N_per_m": 0.5, "outer_atoms_move_out_from_slab_middle_A": {"S": -0.06, "Sc": -0.54}, "moment_within_spheres_of_topmost_atoms_μB": {"Fe": 3.43}, "their_moment_within_spheres_in_the_crystal_μB": {"Fe": 3.34}}, "ground_state": {"method": "r²SCAN", "program": "dft", "energy_above_hull_meV_per_atom": 29, "magnetic_order": "antiferromagnetic"}, "notes_on_the_results": {"notes": ["Relaxing forms new Fe–Fe bonds of 2.50 Å.", "It moves Fe atoms by up to 2.1 Å, so the values are of a face that has rearranged, and may no longer end as it was cut.", "The slab has next to no gap. That may be because its faces have states of their own, but also because its d or f electrons have filled other orbitals than in the crystal, so all its values are doubtful.", "HSE06 was run on a mesh that is coarse for a slab with no gap, so its band edges are less sure.", "The remaining notes are on the crystal's structure and ground state.", "In its magnetic order, a distortion strains the crystal by up to 0.5% and shifts atoms by up to 0.02 Å, which is averaged out in the structure that is given.", "Calculated moments can open a gap as narrow as this crystal's in one that is really a metal, as r²SCAN's do in TaSe₂, though a real gap may also be wider."]}, "run_times": {"this_property": ["The learned potential PET-OMat, first guess at the structure, which DFT may not use (28 atoms): 9 s on 4 vCPUs (Intel Xeon).", "The learned potential PET-OMat, screening and relaxations of candidate slabs, 4 runs: from 72 s (at most 96 atoms, 1 face) to 5.4 min (at most 200 atoms, 3 faces) on 16 vCPUs (AMD EPYC), summing to 11 min.", "r²SCAN single point, 18 runs (spin-polarised): from 27 s (28 atoms, 60 k-points) to 12 min (112 atoms, 8 k-points, cell with vacuum) on 16 vCPUs (AMD EPYC), summing to 54 min.", "r²SCAN single point, 2 runs (spin-polarised, cell with vacuum): 5.9 min (112 atoms, 32 k-points) and 8.1 min (84 atoms, 48 k-points) on 32 vCPUs (AMD EPYC).", "r²SCAN relaxation in a fixed cell, 6 runs (spin-polarised, cell with vacuum): from 2.9 min (56 atoms, 9 k-points, 6 steps) to 13 min (112 atoms, 6 k-points, 7 steps) on 16 vCPUs (AMD EPYC), summing to 35 min.", "r²SCAN single point with band energies, 3 runs (spin-polarised): from 27 s (28 atoms, 32 k-points, bands at 1 k-point) to 16 min (112 atoms, 8 k-points, bands at 17 k-points, cell with vacuum) on 16 vCPUs (AMD EPYC), summing to 24 min.", "r²SCAN single point with band energies (28 atoms, 18 k-points, bands at 1 k-point, spin-polarised): 49 s on 4 vCPUs (AMD EPYC).", "r²SCAN single point with band energies (84 atoms, 48 k-points, bands at 14 k-points, spin-polarised, cell with vacuum): 7.4 min on 32 vCPUs (AMD EPYC).", "HSE06 single point with band energies (28 atoms, 18 k-points, bands at 2 k-points, spin-polarised): 95 s on 32 vCPUs (AMD EPYC).", "HSE06 single point, with its SCF unconverged, 2 runs (56 atoms, 6 k-points, spin-polarised, cell with vacuum): 9.8 to 16 min each on 32 vCPUs (AMD EPYC).", "HSE06 single point, unfinished (56 atoms, 6 k-points, spin-polarised, cell with vacuum): 5.0 h on 32 vCPUs (AMD EPYC).", "r²SCAN relaxation in a fixed cell (84 atoms, 20 k-points, spin-polarised, cell with vacuum, 5 steps): 3.8 h on 16 vCPUs (AMD EPYC).", "HSE06 single point (56 atoms, 6 k-points, spin-polarised, cell with vacuum): 17 min on 16 vCPUs (AMD EPYC).", "Together these used 285 vCPU-hours.", "These runs were for 4 cuts of its faces together."]}}